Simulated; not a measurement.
{"formula": "Mg2Ir5GeB2", "space_group": "P4/mbm", "property": "vacancy", "of": {"defect": "B vacancy", "charge": 0}, "method": {"name": "r²SCAN supercell, relaxed in a fixed cell", "program": "dft", "known_error": "In 25 pure metals the vacancy's energy was 0.3 eV from the measured one on average and up to 1.1 eV off; no alloy or metallic compound was checked, and of magnetic compounds only two oxides, whose O vacancies were 0.3 and 0.9 eV too high."}, "notes": ["It is in a supercell of 80 atoms that repeats every 11.1 Å.", "In the compound the chemical potential of B is at most its element's, and wherever it is lower, the vacancy costs less by as much.", "The values leave out spin–orbit coupling."], "caution": "Some of these results are doubtful; see the notes after them.", "values": {"formation_energy_with_its_atom_put_in_its_element_eV": 1.35, "the_same_with_no_atom_moved_eV": 1.63, "element_as": "α-rhombohedral B (space group R-3m)", "change_of_net_moment_muB": 0.0}, "structure": {"cell": {"a": 9.407, "c": 2.92}, "sites": [["Mg", "4g", 0.175, 0.675, 0], ["Ir", "2c", 0, 0.5, 0.5], ["Ir", "8j", 0.0727, 0.213, 0.5], ["Ge", "2a", 0, 0, 0], ["B", "4g", 0.375, 0.875, 0]], "relaxed_in": "r²SCAN", "starting_structure": "a calculated one from the Materials Project"}, "ground_state": {"method": "r²SCAN", "program": "dft", "energy_above_hull_meV_per_atom": 0, "magnetic_order": "none"}, "notes_on_the_results": {"notes": ["The energy with no atom moved is rough, since it adds the gain by relaxing as found on the relaxation's coarser k-points.", "Relaxing moves the nearest atoms: 6 Ir by 0.01 Å outwards.", "The final run's finer k-points lowered the vacancy's energy by 0.14 eV, which is included. A learned potential (PET-OMat) gave DFT its first guess, and found no other low minimum by pushing the atoms around this vacancy."]}, "run_times": {"this_property": ["The learned potential PET-OMat, relaxations of a supercell with a vacancy (79 atoms, 1 defect position): 35 s on 16 vCPUs (AMD EPYC).", "r²SCAN relaxation in a fixed cell, 2 runs (3×3×3 k-mesh, 4 steps): 72 s (80 atoms) and 1.8 min (79 atoms) on 16 vCPUs (Intel Xeon).", "r²SCAN single point, 5 runs: from 26 s (20 atoms, 576 k-points) to 5.0 min (79 atoms, 144 k-points) on 16 vCPUs (Intel Xeon), summing to 12 min.", "r²SCAN single point (20 atoms, 108 k-points): 21 s on 4 vCPUs (Intel Xeon).", "Together these used 4.3 vCPU-hours.", "Its runs, timed or not, include those on the perfect crystal, but not any shared ones behind its element's energy."]}}